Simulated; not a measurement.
{"property": "charge levels of a point defect", "host": "rutile SnO₂", "formula": "SnO2", "space_group": "P4_2/mnm", "defect": "an interstitial H", "symbol": "H_i", "method": "The defects' values and the gaps are calculated by DFT, and not measured. The main ones are the hybrid HSE06's, with PBE0's and r²SCAN's beside them where those were obtained. The program is the DFT code, a plane-wave PAW code, at 420 eV, with one mean-value k-point in each supercell. In every functional the cell is held at r²SCAN's lattice, and the host's sites and the distances between them are r²SCAN's. At each charge r²SCAN relaxed many starts in the small cell (sites, bonds made or broken, spins and random moves), and the best of those in the main cell. HSE06 then relaxed the best few at the charges that might be stable, with further starts where a carrier might settle on one atom. PBE0, whose gap is wider, relaxed HSE06's lowest states again. Charged cells have Kumagai and Oba's correction (Phys. Rev. B 89, 195205), by our own code, with the static permittivity. Band edges are the perfect crystal's in the same functional, a hybrid's from a coarse mesh plus r²SCAN's change to a fine one, and they aren't shifted to the measured gap. As a check of the size, r²SCAN's lowest structures were relaxed again in the large cell. There is no spin–orbit coupling, dispersion term or vibrational energy. Each run's spin is collinear and fixed. Open shells with no net spin were tried only on dangling bonds in a covalent crystal, or where some moments had turned over by themselves. Holes on separate anions were mostly tried only with parallel spins, so their net spin is undecided.", "known_error": "Against 60 measured levels of pairs, most of them in Si and none a deep one in an oxide, this method's HSE06 missed by 0.09 eV on average and by at most 0.42, so close levels or spins may be in the wrong order, and 14 of the 60 came out metastable or at or beyond a band's edge. Against 18 measured binding energies HSE06 missed by 0.21 eV on average and by at most 0.74, nearly always binding too strongly. Other functionals' values weren't checked against measurements. Levels in wide-gap oxides and nitrides are probably less sure, since they move with the share of exact exchange. The large cell moved about 95% of r²SCAN's levels and bindings by 0.09 eV or less, though it tends to move a layered host's further. Searching 61 defects again, with three times the random moves, found a lower state in HSE06 for 5 of them, by 0.2 to 0.5 eV, and at 7 of 183 stable charges.", "definitions": "Each charge has the lowest sites, shape and spin that were found for it, so a level may join states on unlike sites. Levels are thermodynamic. Stable charges, structures and unlabelled values are HSE06's. A level at or just beyond an edge is of a localised state, and may lie inside the real gap, above all where HSE06's is too narrow. Another functional's values are for the same charges, from its own valence band, and may lie outside its own gap. They're left out where no such state was obtained in it, or its lowest isn't counted. A state isn't counted if a carrier has over 30% of its weight spread on the far half of the atoms, so shallow, hydrogen-like levels are missing, and such a donor or acceptor shows as charged across the gap. Nor is one in which the host breaks down at an extreme charge, by joining its anions with more holes than the parts bring or by further atoms leaving their sites, though most that have a milder charge's shape do count, as do most pairs with v_O at +2. Such states weren't searched in full. A state's energy is its cell's less the perfect cell's, with its electrons exchanged at the valence band's top and no reservoir for its atoms. Its nearest atoms are in Å from its middle. An atom's moment is the spin in its share of the cell, which can be a neighbour's dangling bond's. A small v is a vacancy.", "notes_with_values_in_HSE06_unless_they_name_another_method": [], "band_gap_eV": {"HSE06": 2.84, "PBE0": 3.55, "r2SCAN": 1.77}, "stable_charges_in_HSE06": [1], "charge_transition_levels": [], "states": [{"method": "HSE06", "charge": 1, "stable_for_fermi_levels_eV": [0.0, 2.84], "net_spin_μB": 0, "structure": "One H lies between the sites, with 1 O at 0.98 Å.", "energy_eV": {"HSE06": -18.626}, "of_which_Kumagai_Oba_correction_eV": 0.169, "nearest_atoms": ["H 0.00 0.00 0.00", "O 0.62 -0.76 0.00", "O -1.03 1.84 0.00", "O -1.64 -0.45 -1.58", "O -1.64 -0.45 1.58", "Sn 2.36 0.59 0.00", "O 1.32 1.42 1.58", "O 1.32 1.42 -1.58", "Sn -0.24 -1.95 -1.66", "Sn -0.24 -1.95 1.66", "Sn -2.62 0.50 0.00"]}], "search": {"charges_tried": [-1, 0, 1], "r2SCAN_relaxations_in_the_small_cell": 119, "r2SCAN_relaxations_in_the_main_cell": 4, "HSE06_relaxations": 1}, "host_crystal": {"lattice": "relaxed in r²SCAN", "primitive_cell_Å": ["0.0000 0.0000 3.2003", "4.7600 0.0000 0.0000", "0.0000 4.7600 0.0000"], "atoms_Å": ["Sn 0.0000 0.0000 0.0000", "Sn 2.3800 2.3800 1.6002", "O 1.4560 1.4560 0.0000", "O 3.3040 3.3040 0.0000", "O 0.9240 3.8361 1.6002", "O 3.8361 0.9240 1.6002"], "static_permittivity_in_r2SCAN_xx_yy_zz": [11.9, 11.9, 9.6], "supercells": {"small": {"atoms": 72, "nearest_image_Å": 9.6}, "main": {"atoms": 120, "nearest_image_Å": 12.4, "matrix": [[-2, 2, -1], [2, -1, -2], [-2, -2, 1]], "k_point": [0.188, -0.23, 0.25]}, "large": {"atoms": 288, "nearest_image_Å": 16.5}}}, "run_times": ["search of many r²SCAN relaxations, four at a time, in the small cell, 3 runs (73 atoms): 132 to 961 s each on 16 vCPUs (AMD EPYC).", "r²SCAN relaxation, in the main cell, 5 runs: 39 to 82 s each on 8 vCPUs (AMD EPYC).", "HSE06 band edges, in the primitive cell (6 atoms): 9 s on 32 vCPUs (AMD EPYC).", "r²SCAN band edges, in the primitive cell, 2 runs (6 atoms): 8 s each on 32 vCPUs (AMD EPYC).", "HSE06 relaxation, in the main cell, 2 runs: 6 s each on one H100.", "r²SCAN relaxation, in the large cell, 2 runs: 4 to 6 s each on one H100.", "PBE0 relaxation, in the main cell, 2 runs: 5 to 6 s each on one H100.", "PBE0 band edges, in the primitive cell (6 atoms): 8 s on 32 vCPUs (AMD EPYC)."]}